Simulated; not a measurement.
{"formula": "C8H14ClGaN6S2", "space_group": "P-1", "property": "point defect", "of": {"defect": "H vacancy", "site": ["H", "2i", 0.2199, 0.2324, 0.7572]}, "method": {"name": "HSE06 supercell at one k-point, with the atoms held where r²SCAN+rVV10 left them after a search in PBEsol, and corrected for its size", "program": "VASP 6.6.1, with our DFT code for the band gap and the permittivities, and pydefect 0.10.1 for the correction"}, "caution": "Some of these results are doubtful; see the notes after them.", "structure": {"cell": {"a": 7.432, "b": 8.3, "c": 12.78, "alpha": 71.93, "beta": 87.4, "gamma": 63.33}, "sites": [["Ga", "2i", 0.0586, 0.1718, 0.1995], ["C", "2i", 0.0292, 0.8267, 0.2345], ["C", "2i", 0.0585, 0.3017, 0.7665], ["C", "2i", 0.2068, 0.7694, 0.3089], ["C", "2i", 0.2396, 0.7585, 0.9803], ["C", "2i", 0.237, 0.1644, 0.5373], ["C", "2i", 0.3285, 0.5693, 0.3809], ["C", "2i", 0.4687, 0.0165, 0.3213], ["C", "2i", 0.4913, 0.7768, 0.0878], ["N", "2i", 0.0433, 1.0002, 0.8347], ["N", "2i", 0.1962, 0.9326, 0.913], ["N", "2i", 0.2557, 0.9044, 0.3017], ["N", "2i", 0.3672, 0.9997, 0.6288], ["N", "2i", 0.3829, 0.6809, 0.0655], ["N", "2i", 0.4246, 0.8716, 0.357], ["H", "2i", 0.0151, 0.561, 0.2983], ["H", "2i", 0.0483, 0.325, 0.8468], ["H", "2i", 0.123, 0.1344, 0.509], ["H", "2i", 0.1629, 0.2917, 0.5626], ["H", "2i", 0.2199, 0.2324, 0.7572], ["H", "2i", 0.2653, 0.5416, 0.4598], ["H", "2i", 0.3238, 0.1934, 0.4693], ["H", "2i", 0.3288, 0.8921, 0.6574], ["H", "2i", 0.3307, 0.4693, 0.3414], ["H", "2i", 0.3847, 0.9179, 0.0907], ["H", "2i", 0.4176, 0.3101, 0.8326], ["H", "2i", 0.4258, 0.5439, 0.1117], ["H", "2i", 0.41, 0.2062, 0.9762], ["H", "2i", 0.4825, 0.543, 0.399], ["S", "2i", 0.1228, 0.6208, 0.97], ["S", "2i", 0.3332, 0.229, 0.2114], ["Cl", "2i", 0.1532, 0.7201, 0.6782]], "relaxed_in": "r²SCAN+rVV10", "starting_structure": "a measured one from the Crystallography Open Database"}, "values": {"host_band_gap_eV": 2.27, "stable_charges": [0, -1], "transition_levels": [{"charges": "0/-1", "above_valence_band_eV": 1.93, "below_conduction_band_eV": 0.34}]}, "ground_state": {"method": "r²SCAN+rVV10", "program": "our DFT code", "energy_above_hull_meV_per_atom": 221, "magnetic_order": "none"}, "notes_on_the_results": {"notes": ["Charges from +3 to −1 were calculated, in a supercell of 192 atoms whose images lie 13.2 Å apart. There, at one mean-value k-point, away from Γ, VASP relaxed ten defect structures with PBEsol, and then, with r²SCAN+rVV10, the best at each charge that the defect held. A relaxation stops, often at its first step in the second functional, once it is predicted to gain under 4 meV more in the first or 8 meV in the second, and that gain is counted. One that runs out of steps may have up to 50 meV left. The size correction (after Kumagai and Oba) uses a static permittivity of 3.3 to 5.5 by axis. Of two sites it is on the one that is lowest at a charge of +1, by 0.78 eV in PBEsol. Its other charges were started only there, and on another site its levels may differ. Of the 14 sites that H has, only three were calculated.", "VASP then ran HSE06 on three of the defect's structures and on the perfect cell, with the atoms held. Those are the states that were stable in r²SCAN or might become so, and the hybrid hasn't tested any other charge. The valence-band top is the perfect cell's highest level, moved by r²SCAN's step from its k-point to the true top, and the gap of 2.3 eV is HSE06's by our DFT code.", "As the Fermi level rises through the gap, the defect's charge goes from 0 to −1. (0/−1) lies 1.93 eV above the valence-band top and 0.34 eV below the conduction-band bottom. No positive state was found to be stable in the gap (though the crossing (+1/0) lies only 0.05 eV inside the valence band).", "Counting from the valence-band top, the study from r²SCAN+rVV10's energies, in the same gap, has (+1/0) at 0.13 eV; (0/−1) at 1.88 eV.", "At a charge of 0, with one unpaired electron and 61% of the atoms' spin on two N and one C, its nearest C (at first 1.09 Å away) moves about 0.1 Å outwards. At a charge of −1, its nearest C (at first 1.09 Å away) moves about 0.15 Å outwards.", "At a charge of +1, HSE06 leaves a force of 1.3 eV/Å, net of any in the perfect cell, on an atom of a localised state that misses being stable by 0.05 eV, so that state might gain up to some tenths of an eV by relaxing.", "It didn't settle on every site, so a lower one may have been missed.", "The remaining notes are on the crystal's structure and ground state.", "Its volume ends 5% smaller than in the measured structure from which it began. The calculation leaves out thermal and zero-point expansion.", "In our tests on crystals of molecules, so narrow a gap in r²SCAN+rVV10 was typically 25 to 40% narrower than HSE06's, which may itself be too narrow."], "on_the_method": {"known_error": "This sort of defect wasn't checked systematically, but donors' levels deeper than 0.1 eV were 0.3 eV from measured ones on average, and anion vacancies' 0.5 eV."}}, "run_times": {"this_property": ["Our DFT code, r²SCAN single point, 2 runs (64 atoms): 10 s (18 k-points) and 33 s (75 k-points) on 16 vCPUs (Intel Xeon).", "Our DFT code, r²SCAN single point with band energies, 3 runs (64 atoms): from 30 s (18 k-points, bands at 38 k-points) to 63 s (18 k-points, bands at 95 k-points) on 16 vCPUs (Intel Xeon), summing to 2.2 min.", "Our DFT code, HSE06 single point with band energies (64 atoms, 18 k-points, bands at 2 k-points): 6.1 min on 32 vCPUs (Intel Xeon).", "Our DFT code, r²SCAN DFPT Γ-point phonons, permittivity and Born charges with their ground state (64 atoms, 24 k-points, further k-points of its own for the field's response): 3.7 min on 16 vCPUs (AMD EPYC).", "pydefect, finite-size charge corrections, 13 runs: 2 s each on 4 vCPUs, summing to 26 s.", "Its runs, timed or not, include those on the perfect crystal, and the semilocal search for the defect's structures."]}}